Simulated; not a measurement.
{"formula": "Na2UO2(P2O7)", "space_group": "Pna2_1", "property": "point defect", "of": {"defect": "Na vacancy", "site": ["Na", "4a", 0.0327, 0.017, 0]}, "method": {"name": "r²SCAN supercell at one k-point, searched from several starting structures in PBEsol, corrected for its size, and set against HSE06's band edges", "program": "VASP 6.6.1, with our DFT code for the band edges and the permittivity, and pydefect 0.10.1 for the correction", "known_error": "This sort of defect wasn't checked systematically, but donors' levels deeper than 0.1 eV were 0.4 eV from measured ones on average, and anion vacancies' 0.6 eV, and localised holes were up to 0.8 eV too deep; formation energies were 0.5 eV off for Schottky and Frenkel pairs, nearly all in halides, and a like calculation of neutral oxygen vacancies was 0.8 eV off."}, "notes": ["The remaining notes are on the crystal's structure and ground state.", "Where empty 5f levels set the gap, that in r²SCAN can be far narrower than a hybrid functional's, and we haven't tested it against measurement.", "With spin–orbit coupling a gap in r²SCAN is usually too narrow, so it needn't be nearer the real one than the gap without."], "caution": "Some of these results are doubtful; see the notes after them.", "structure": {"cell": {"a": 13.317, "b": 8.089, "c": 6.976}, "sites": [["Na", "4a", 0.0327, 0.017, 0], ["Na", "4a", 0.1643, 0.265, 0.2672], ["U", "4a", 0.2001, 0.7507, 0.2601], ["P", "4a", 0.0767, 0.3421, 0.7604], ["P", "4a", 0.0972, 0.7113, 0.7601], ["O", "4a", 0.0109, 0.8308, 0.7567], ["O", "4a", 0.0214, 0.7533, 0.2515], ["O", "4a", 0.0437, 0.5314, 0.7764], ["O", "4a", 0.14, 0.2915, 0.9337], ["O", "4a", 0.1447, 0.3164, 0.5882], ["O", "4a", 0.1762, 0.9697, 0.264], ["O", "4a", 0.1613, 0.7121, 0.5798], ["O", "4a", 0.1639, 0.7334, 0.9357], ["O", "4a", 0.2247, 0.5343, 0.2505]], "relaxed_in": "r²SCAN", "starting_structure": "a measured one from the Crystallography Open Database"}, "values": {"host_band_gap_eV": 4.31, "stable_charges": [0, -1], "further_charges_may_be_stable": true, "transition_levels": [{"charges": "0/-1", "above_valence_band_eV": 1.54, "below_conduction_band_eV": 2.77, "kind": "hole localised at the defect"}], "formation_energy_with_fermi_level_at_valence_band_top_eV": {"0": 1.25, "-1": 2.79}, "formation_energy_with_fermi_level_in_mid_gap_eV": 0.63, "growth_for_these_energies": {"favours_the_defect": "most", "chemical_potentials_from_elements_at_0_K_eV": {"Na": -3.64}, "in_equilibrium_with": ["O₂ gas at 1000 K and 1 bar", "solid UO(PO₄) (structure by analogy)", "solid NaUP₃O₁₁ from the Materials Project"]}, "opposite_growth": {"chemical_potentials_from_elements_at_0_K_eV": {"Na": -2.44}, "in_equilibrium_with": ["solid Na₄P₂O₇ from the Materials Project", "solid UO(PO₄) (structure by analogy)", "solid U₂O₅ (structure by analogy)"], "adds_to_formation_energy_eV": 1.2}, "unpaired_electrons": {"0": 1, "-1": 0}, "capture_of_a_carrier": {"charge_before": 0, "captures": "electron", "zero_phonon_line_eV": 2.77, "relaxation_energy_eV": 1.1, "mean_phonon_energy_meV": 87, "huang_rhys_factor": 12.7, "classical_barrier_to_nonradiative_capture_eV": 0.63, "emission_peak_if_radiative_eV": 1.66, "emission_width_at_300_K_eV": 0.75}}, "ground_state": {"method": "r²SCAN", "program": "our DFT code", "energy_above_hull_meV_per_atom": 0, "magnetic_order": "none"}, "notes_on_the_results": {"notes": ["Charges from +1 to −1 were calculated, in a supercell of 112 atoms whose images lie 10.7 Å apart. There, at one mean-value k-point, away from Γ, VASP relaxed seven defect structures with PBEsol, and then, with r²SCAN, the best at each charge that the defect held. A relaxation stops, often at its first step in the second functional, once it is predicted to gain under 4 meV more in the first or 8 meV in the second, and that gain is counted. One that runs out of steps may have up to 50 meV left. The size correction (after Kumagai and Oba) uses a static permittivity of 6.5 to 11.9 by axis. Of two sites it is on the one that is lowest at a charge of −1, by 0.63 eV in PBEsol. Its other charges were started only there, and on another site its levels may differ.", "Aligned by the mean electrostatic potential, HSE06's valence-band top lies 0.75 eV below r²SCAN's, and its conduction-band bottom 0.94 eV above r²SCAN's, whose gap is 2.62 eV with the supercell's settings. These values leave out spin–orbit coupling, which narrows the ground state's gap by 0.26 eV. Unless it is said below, a deep level stays put while those edges move, so its depth changes by that edge's shift.", "At the level (0/−1) the hole is localised on a single O (one with 2 Na and 1 P neighbours). Its energy is taken from the orbital that it empties, in the distorted cell with that orbital filled, since r²SCAN would spread it out, and moves with the valence-band top from r²SCAN to HSE06. It isn't known whether the defect can turn positive, since no starting structure put a second hole into the first one's distortion.", "At a charge of −1, its 5 nearest O (at first 2.25 to 2.68 Å away) move about 0.1 Å outwards. At a charge of 0 the defect has the localised hole. 67% of its orbital is on one O, with 24% in all on two more O nearby. The first O's bond to P, of 1.48 Å, lengthens by 0.07 Å, and its 2 bonds to Na, of 2.19 to 2.32 Å, lengthen by between 0.08 and 0.20 Å.", "At a charge of 0 the defect can capture an electron from the conduction-band bottom, which frees 2.77 eV. The atoms then move, by 2.9 amu^½ Å in mass-weighted distance, and give 1.10 eV to phonons, so the emission peaks at 1.66 eV. Of that relaxation, 0.37 eV is the correction for the cell's size, mostly for the ions' polarisation beyond it. The motion and its forces are only those within the cell. By the forces that set off that motion, the phonons' mean energy is 87 meV, and so the Huang–Rhys factor is 13. That makes the band 0.73 eV wide at half its height in the cold, and 0.75 eV at 300 K. The two states' parabolas cross 0.63 eV up, which is the classical barrier to capture without light. Any error in HSE06's gap passes into these energies. Stiff modes rule the phonons' mean energy, so the Huang–Rhys factor is a lower bound. The electron is taken from its band's edge, though by this method it first traps itself in this crystal, by 0.95 eV, which would lower the zero-phonon line by as much. In our tests in GaN, this method's emission peaks were 0.15 to 0.9 eV too low.", "Much of the conduction-band bottom lies on U, whose 5f levels r²SCAN misplaces, so the defect's levels are less sure than usual.", "By this method a hole also traps itself in the perfect crystal, by 0.82 eV, so no more than the rest of its depth binds it to the defect.", "O₂ is taken as no richer than at 1000 K and 1 bar, and all else is at 0 K. With the Fermi level less than 1.52 eV below the conduction-band bottom its energy is below zero, so it would form until it had pushed the Fermi level back.", "HSE06 often makes so wide a gap too narrow, by a few tenths of an eV or, in the widest, by over 2 eV, so levels may lie further from one edge or both than is given, and one just inside the true gap may be missed. The edges' error also passes into the formation energies of charged states, and of those with a shallow or localised carrier.", "The remaining notes are on the crystal's structure and ground state.", "The ground state's band edges weren't searched for again with spin–orbit coupling, so its gap with that may be too wide."]}, "run_times": {"this_property": ["Our DFT code, r²SCAN single point (56 atoms, 18 k-points): 14 s on 16 vCPUs (AMD EPYC).", "Our DFT code, HSE06 single point (56 atoms, 18 k-points): 4.5 min on 32 vCPUs (AMD EPYC).", "Our DFT code, r²SCAN single point with band energies (56 atoms, 32 k-points, bands at 4 k-points): 23 s on 16 vCPUs (AMD EPYC).", "Our DFT code, r²SCAN DFPT Γ-point phonons, permittivity and Born charges with their ground state (56 atoms, 24 k-points, 96-point k-mesh for the field's response in a reduced basis): 2.3 h on 16 vCPUs (AMD EPYC).", "pydefect, finite-size charge corrections, 16 runs: 2 to 5 s each on 4 vCPUs (AMD EPYC), summing to 48 s.", "Its runs, timed or not, include those on the perfect crystal, and any on an element, but not those behind its hull of competing phases."]}}